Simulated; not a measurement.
{"formula": "TiV5Au2", "space_group": "P-4m2", "property": "a calculation that gave no result", "of": {"calculation": "the spins' linear response", "settings": {"transition": "Néel", "functional": "r2SCAN"}}, "method": {"name": "the spins' linear response, for the crystal as relaxed in r²SCAN", "program": "dft"}, "notes": ["The remaining notes are on the crystal's structure and ground state.", "r²SCAN can give a metal moments that are too large, or that the real one lacks, and can choose the wrong order."], "caution": "The crystal's structure or ground state is in some doubt; see the notes after the results.", "structure": {"cell": {"a": 4.909, "c": 4.938}, "sites": [["Ti", "1a", 0, 0, 0], ["V", "1d", 0, 0, 0.5], ["V", "4k", 0.2478, 0.5, 0.2573], ["Au", "2g", 0, 0.5, 0.7529]], "relaxed_in": "r²SCAN", "starting_structure": "a calculated one from the Open Quantum Materials Database"}, "ground_state": {"method": "r²SCAN", "program": "dft", "energy_above_hull_meV_per_atom": 15, "magnetic_order": "antiferromagnetic"}, "notes_on_the_results": {"notes": ["The calculation in r²SCAN gave no ordering temperature. The response couldn't be completed, as happens where a moment dies on the finer mesh or the state is unstable, so there are no values.", "The remaining notes are on the crystal's structure and ground state.", "In its magnetic order, a distortion strains the crystal by up to 0.3%, which is averaged out in the structure that is given."]}, "run_times": {"this_calculation": ["r²SCAN single point (8 atoms, 128 k-points, spin-polarised, light settings): 15 s on 4 vCPUs (AMD EPYC).", "r²SCAN single point with exchange couplings, stopped by an error (8 atoms, 686 k-points, spin-polarised): 3.3 min on 16 vCPUs (AMD EPYC).", "Together these used 53 vCPU-minutes."]}}